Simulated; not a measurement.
{"formula": "Bi4V2O11", "space_group": "P-1", "property": "elastic stiffness", "method": {"name": "r²SCAN, from the stresses under strains of about 1% with the atoms relaxed, at 0 K", "program": "dft", "known_error": "In our tests of r²SCAN on semiconductors and insulators without moments, the bulk modulus was typically 6% from the measured one (167 crystals), and the shear modulus 4%, mostly too high (57)."}, "notes": ["The constants are the independent ones, in Voigt's notation, with x along a and y in the plane of a and b.", "The first three moduli are a polycrystal's, as Hill's means of Reuss's and Voigt's bounds, and they give the sound speeds and the Debye temperature. The hydrostatic bulk modulus is a single crystal's, in the limit of zero pressure. The minimum conductivity is Cahill's estimate of what vibrations alone would carry in the same solid fully disordered, at high temperature, and isn't the crystal's.", "An elastically stable crystal can still have unstable vibrations.", "The values leave out spin–orbit coupling."], "caution": "The crystal's structure or ground state is in some doubt; see the notes after the results.", "structure": {"cell": {"a": 5.675, "b": 5.665, "c": 8.167, "alpha": 72.41, "beta": 86.84, "gamma": 85.68}, "sites": [["Bi", "2i", 0.2508, 0.4685, 0.6642], ["Bi", "2i", 0.2617, 0.085, 0.346], ["V", "2i", 0.2283, 0.7528, 0.0264], ["O", "1a", 0, 0, 0], ["O", "2i", 0.0168, 0.7629, 0.4939], ["O", "2i", 0.1142, 0.4876, 0.1516], ["O", "2i", 0.3386, 0.7291, 0.8324], ["O", "2i", 0.4376, 0.8053, 0.1438], ["O", "2i", 0.4877, 0.2574, 0.4879]], "relaxed_in": "r²SCAN", "starting_structure": "a calculated one from the Alexandria database"}, "values": {"bulk_modulus_GPa": 53.7, "shear_modulus_GPa": 38.9, "young_modulus_GPa": 94.0, "poisson_ratio": 0.21, "elastically_stable": true, "elastic_constants_GPa": {"C11": 103, "C12": 25.0, "C13": 26.9, "C22": 114, "C23": 37.6, "C33": 111, "C44": 48.6, "C55": 36.5, "C66": 38.1, "C14": -5.6, "C15": -4.0, "C16": -16.1, "C24": 8.4, "C25": 8.4, "C26": -15.1, "C34": 11.7, "C35": -3.3, "C36": -6.5, "C45": -6.8, "C46": 1.3, "C56": -1.7}, "density_g_per_cm3": 7.41, "hydrostatic_bulk_modulus_GPa": 51.2, "bulk_modulus_bounds_GPa": [51.2, 56.3], "shear_modulus_bounds_GPa": [37.3, 40.5], "universal_anisotropy_index": 0.54, "bulk_over_shear_modulus": 1.38, "young_moduli_along_x_y_z_GPa": [87.2, 91.7, 92.4], "linear_compressibilities_along_x_y_z_per_TPa": [7.67, 6.28, 5.61], "longitudinal_sound_speed_km_per_s": 3.77, "transverse_sound_speed_km_per_s": 2.29, "mean_sound_speed_km_per_s": 2.53, "debye_temperature_K": 308, "minimum_lattice_thermal_conductivity_W_per_m_K": 0.78}, "ground_state": {"method": "r²SCAN", "program": "dft", "energy_above_hull_meV_per_atom": 11, "magnetic_order": "none"}, "notes_on_the_results": {"notes": ["The remaining notes are on the crystal's structure and ground state.", "Such an estimate is often off by about 10 meV per atom. The estimate rests on a structure that a learned potential relaxed, and DFT didn't.", "Another structure of this formula, one from the Materials Project in space group P2_1/c, lies 5 meV per atom below the crystal.", "Without spin–orbit coupling, a wide gap in r²SCAN of an oxide of Bi is typically within about 10% of the measured edge of absorption."]}, "run_times": {"this_property": ["r²SCAN relaxation in a fixed cell for the elastic constants, 13 runs (17 atoms, 80 k-points): from 16 s (4 steps) to 40 s (8 steps) on 16 vCPUs (AMD EPYC), summing to 6.2 min."]}}